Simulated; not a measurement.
{"series": "Core levels after adsorption of SiMe3(OMe) on Ru(0001)", "what_changes": "how the surface is ended", "about": "These values are gathered from the members' own records, and the series may have further members that aren't given here. A pair of members is compared in the methods that have both. The methods disagree on it if two put it in opposite orders, each by more than any stated margin, and it's otherwise too close to tell if one is within that margin. Signs are counted likewise. A percentage is null where the mean size is within the margin. Agreement between methods doesn't show that they're right.", "quantities": [{"quantity": "Si 2p3/2 binding energy from the Fermi level, in eV", "methods_and_checks": ["Plane-wave PAW DFT in VASP 6.6.1, as the difference of total energies with and without a core hole, corrected on a surface for the hole's periodic images. Each functional takes the same structure, which r²SCAN+rVV10 in our DFT code relaxed, mostly from a learned potential's proposal. Each element's binding energies are tied to one measured line, so the functionals' agreement on their size shows little, and it's their changes between members that test them. The runs have a frozen core, and on our test molecules r²SCAN's 2p shifts of Al, Si, P and S were on average 6 to 7% larger than all-electron PySCF's, by up to 0.6 eV, and some metals' were off by as large a share or more. A small shift whose initial- and final-state parts nearly cancel can be off by a larger one. A member with unlike atoms of an element gives the sort that its note names. Unless the quantity names an element, that atom can be of another element from one member to the next, as the one that binds comes first. Outside metals each face has its own zero, its vacuum level, so a change of binding energy between faces includes that of their potentials, and spectra wouldn't show it as it stands. Members can differ in their site and coverage, and their own records have the known errors."], "members": [{"member": "bare Ru(0001)", "note": "2p3/2 of Si in SiMe3(OMe), bonded to O and 3 C; its own record has a doubt; its sort is unchecked against measurements. With a hole in every cell the work function is under 2 eV, so the species probably draws too many electrons.", "r²SCAN": 101.35, "RPBE": 101.28, "PBEsol": 101.16}, {"member": "Ru(0001), with a quarter layer of O in hcp hollows (2×2)", "note": "2p3/2 of Si in SiMe3(OMe) (which has no bond to the surface), bonded to O and 3 C; its own record has a doubt; its sort is unchecked against measurements. With a hole in every cell the work function is under 2 eV, so the species probably draws too many electrons.", "r²SCAN": 100.99, "RPBE": 100.98, "PBEsol": 100.88}], "agreement": {"margin": 0.1, "all methods": {"on_each_member's_sign": {"agree": 2, "disagree": 0}, "on_each_pair's_order": {"agree": 1, "disagree": 0}}, "RPBE against r²SCAN": {"on_each_member's_sign": {"agree": 2, "disagree": 0}, "on_each_pair's_order": {"agree": 1, "disagree": 0}, "mean_difference": -0.04, "mean_absolute_difference_as_percent_of_the_mean_size": 0.0, "mean_absolute_difference_in_changes_between_members_as_percent_of_their_mean_size": 16.7}, "PBEsol against r²SCAN": {"on_each_member's_sign": {"agree": 2, "disagree": 0}, "on_each_pair's_order": {"agree": 1, "disagree": 0}, "mean_difference": -0.15, "mean_absolute_difference_as_percent_of_the_mean_size": 0.1, "mean_absolute_difference_in_changes_between_members_as_percent_of_their_mean_size": 22.2}}}, {"quantity": "shift from free SiMe3(OMe)'s Si bonded to O and 3 C, in eV", "methods_and_checks": ["Plane-wave PAW DFT in VASP 6.6.1, as the difference of total energies with and without a core hole, corrected on a surface for the hole's periodic images. Each functional takes the same structure, which r²SCAN+rVV10 in our DFT code relaxed, mostly from a learned potential's proposal. Each element's binding energies are tied to one measured line, so the functionals' agreement on their size shows little, and it's their changes between members that test them. The runs have a frozen core, and on our test molecules r²SCAN's 2p shifts of Al, Si, P and S were on average 6 to 7% larger than all-electron PySCF's, by up to 0.6 eV, and some metals' were off by as large a share or more. A small shift whose initial- and final-state parts nearly cancel can be off by a larger one. A member with unlike atoms of an element gives the sort that its note names. Unless the quantity names an element, that atom can be of another element from one member to the next, as the one that binds comes first. Outside metals each face has its own zero, its vacuum level, so a change of binding energy between faces includes that of their potentials, and spectra wouldn't show it as it stands. Members can differ in their site and coverage, and their own records have the known errors."], "members": [{"member": "bare Ru(0001)", "note": "2p3/2 of Si in SiMe3(OMe), bonded to O and 3 C; counted from free SiMe3(OMe)'s Si bonded to O and 3 C; its own record has a doubt; its sort is unchecked against measurements. With a hole in every cell the work function is under 2 eV, so the species probably draws too many electrons.", "r²SCAN": 0.09, "RPBE": -0.08, "PBEsol": 0.03}, {"member": "Ru(0001), with a quarter layer of O in hcp hollows (2×2)", "note": "2p3/2 of Si in SiMe3(OMe) (which has no bond to the surface), bonded to O and 3 C; counted from free SiMe3(OMe)'s Si bonded to O and 3 C; its own record has a doubt; its sort is unchecked against measurements. With a hole in every cell the work function is under 2 eV, so the species probably draws too many electrons.", "r²SCAN": -0.11, "RPBE": -0.22, "PBEsol": -0.12}], "agreement": {"margin": 0.1, "all methods": {"on_each_member's_sign": {"agree": 1, "disagree": 0, "too_close_to_tell": 1}, "on_each_pair's_order": {"agree": 1, "disagree": 0}}, "RPBE against r²SCAN": {"on_each_member's_sign": {"agree": 1, "disagree": 0, "too_close_to_tell": 1}, "on_each_pair's_order": {"agree": 1, "disagree": 0}, "mean_difference": -0.14, "mean_absolute_difference_as_percent_of_the_mean_size": null, "mean_absolute_difference_in_changes_between_members_as_percent_of_their_mean_size": 30.0}, "PBEsol against r²SCAN": {"on_each_member's_sign": {"agree": 1, "disagree": 0, "too_close_to_tell": 1}, "on_each_pair's_order": {"agree": 1, "disagree": 0}, "mean_difference": -0.035, "mean_absolute_difference_as_percent_of_the_mean_size": null, "mean_absolute_difference_in_changes_between_members_as_percent_of_their_mean_size": 25.0}}}, {"quantity": "O 1s binding energy from the Fermi level, in eV", "methods_and_checks": ["Plane-wave PAW DFT in VASP 6.6.1, as the difference of total energies with and without a core hole, corrected on a surface for the hole's periodic images. Each functional takes the same structure, which r²SCAN+rVV10 in our DFT code relaxed, mostly from a learned potential's proposal. Each element's binding energies are tied to one measured line, so the functionals' agreement on their size shows little, and it's their changes between members that test them. The runs have a frozen core, and on our test molecules r²SCAN's 2p shifts of Al, Si, P and S were on average 6 to 7% larger than all-electron PySCF's, by up to 0.6 eV, and some metals' were off by as large a share or more. A small shift whose initial- and final-state parts nearly cancel can be off by a larger one. A member with unlike atoms of an element gives the sort that its note names. Unless the quantity names an element, that atom can be of another element from one member to the next, as the one that binds comes first. Outside metals each face has its own zero, its vacuum level, so a change of binding energy between faces includes that of their potentials, and spectra wouldn't show it as it stands. Members can differ in their site and coverage, and their own records have the known errors."], "members": [{"member": "bare Ru(0001)", "note": "1s of O in SiMe3(OMe), bonded to C and Si, and to Ru of the surface; its sort is unchecked against measurements", "r²SCAN": 532.56, "RPBE": 532.48, "PBEsol": 532.53}, {"member": "Ru(0001), with a quarter layer of O in hcp hollows (2×2)", "note": "1s of O in SiMe3(OMe) (which has no bond to the surface), bonded to C and Si; its sort is unchecked against measurements", "r²SCAN": 531.96, "RPBE": 531.94, "PBEsol": 531.98}], "agreement": {"margin": 0.1, "all methods": {"on_each_member's_sign": {"agree": 2, "disagree": 0}, "on_each_pair's_order": {"agree": 1, "disagree": 0}}, "RPBE against r²SCAN": {"on_each_member's_sign": {"agree": 2, "disagree": 0}, "on_each_pair's_order": {"agree": 1, "disagree": 0}, "mean_difference": -0.05, "mean_absolute_difference_as_percent_of_the_mean_size": 0.0, "mean_absolute_difference_in_changes_between_members_as_percent_of_their_mean_size": 10.0}, "PBEsol against r²SCAN": {"on_each_member's_sign": {"agree": 2, "disagree": 0}, "on_each_pair's_order": {"agree": 1, "disagree": 0}, "mean_difference": -0.005, "mean_absolute_difference_as_percent_of_the_mean_size": 0.0, "mean_absolute_difference_in_changes_between_members_as_percent_of_their_mean_size": 8.3}}}, {"quantity": "shift from free SiMe3(OMe)'s O bonded to C and Si, in eV", "methods_and_checks": ["Plane-wave PAW DFT in VASP 6.6.1, as the difference of total energies with and without a core hole, corrected on a surface for the hole's periodic images. Each functional takes the same structure, which r²SCAN+rVV10 in our DFT code relaxed, mostly from a learned potential's proposal. Each element's binding energies are tied to one measured line, so the functionals' agreement on their size shows little, and it's their changes between members that test them. The runs have a frozen core, and on our test molecules r²SCAN's 2p shifts of Al, Si, P and S were on average 6 to 7% larger than all-electron PySCF's, by up to 0.6 eV, and some metals' were off by as large a share or more. A small shift whose initial- and final-state parts nearly cancel can be off by a larger one. A member with unlike atoms of an element gives the sort that its note names. Unless the quantity names an element, that atom can be of another element from one member to the next, as the one that binds comes first. Outside metals each face has its own zero, its vacuum level, so a change of binding energy between faces includes that of their potentials, and spectra wouldn't show it as it stands. Members can differ in their site and coverage, and their own records have the known errors."], "members": [{"member": "bare Ru(0001)", "note": "1s of O in SiMe3(OMe), bonded to C and Si, and to Ru of the surface; counted from free SiMe3(OMe)'s O bonded to C and Si; its sort is unchecked against measurements", "r²SCAN": 0.03, "RPBE": -0.15, "PBEsol": 0.03}, {"member": "Ru(0001), with a quarter layer of O in hcp hollows (2×2)", "note": "1s of O in SiMe3(OMe) (which has no bond to the surface), bonded to C and Si; counted from free SiMe3(OMe)'s O bonded to C and Si; its sort is unchecked against measurements", "r²SCAN": -0.41, "RPBE": -0.53, "PBEsol": -0.4}], "agreement": {"margin": 0.1, "all methods": {"on_each_member's_sign": {"agree": 1, "disagree": 0, "too_close_to_tell": 1}, "on_each_pair's_order": {"agree": 1, "disagree": 0}}, "RPBE against r²SCAN": {"on_each_member's_sign": {"agree": 1, "disagree": 0, "too_close_to_tell": 1}, "on_each_pair's_order": {"agree": 1, "disagree": 0}, "mean_difference": -0.15, "mean_absolute_difference_as_percent_of_the_mean_size": 68.2, "mean_absolute_difference_in_changes_between_members_as_percent_of_their_mean_size": 13.6}, "PBEsol against r²SCAN": {"on_each_member's_sign": {"agree": 1, "disagree": 0, "too_close_to_tell": 1}, "on_each_pair's_order": {"agree": 1, "disagree": 0}, "mean_difference": 0.005, "mean_absolute_difference_as_percent_of_the_mean_size": 2.3, "mean_absolute_difference_in_changes_between_members_as_percent_of_their_mean_size": 2.3}}}, {"quantity": "C 1s binding energy from the Fermi level, in eV", "methods_and_checks": ["Plane-wave PAW DFT in VASP 6.6.1, as the difference of total energies with and without a core hole, corrected on a surface for the hole's periodic images. Each functional takes the same structure, which r²SCAN+rVV10 in our DFT code relaxed, mostly from a learned potential's proposal. Each element's binding energies are tied to one measured line, so the functionals' agreement on their size shows little, and it's their changes between members that test them. The runs have a frozen core, and on our test molecules r²SCAN's 2p shifts of Al, Si, P and S were on average 6 to 7% larger than all-electron PySCF's, by up to 0.6 eV, and some metals' were off by as large a share or more. A small shift whose initial- and final-state parts nearly cancel can be off by a larger one. A member with unlike atoms of an element gives the sort that its note names. Unless the quantity names an element, that atom can be of another element from one member to the next, as the one that binds comes first. Outside metals each face has its own zero, its vacuum level, so a change of binding energy between faces includes that of their potentials, and spectra wouldn't show it as it stands. Members can differ in their site and coverage, and their own records have the known errors."], "members": [{"member": "bare Ru(0001)", "note": "1s of C in SiMe3(OMe), bonded to 3 H and Si; its own record has a doubt; its sort is unchecked against measurements. With a hole in every cell the work function is under 2 eV, so the species probably draws too many electrons.", "r²SCAN": 285.16, "RPBE": 285.09, "PBEsol": 285.01}, {"member": "Ru(0001), with a quarter layer of O in hcp hollows (2×2)", "note": "1s of C in SiMe3(OMe) (which has no bond to the surface), bonded to 3 H and Si; the mean of 2 at 284.50 and 1 at 283.82 in r²SCAN; its own record has a doubt; its sort is unchecked against measurements. With a hole in every cell the work function is under 2 eV, so the species probably draws too many electrons.", "r²SCAN": 284.28, "RPBE": 284.36, "PBEsol": 284.25}], "agreement": {"margin": 0.1, "all methods": {"on_each_member's_sign": {"agree": 2, "disagree": 0}, "on_each_pair's_order": {"agree": 1, "disagree": 0}}, "RPBE against r²SCAN": {"on_each_member's_sign": {"agree": 2, "disagree": 0}, "on_each_pair's_order": {"agree": 1, "disagree": 0}, "mean_difference": 0.005, "mean_absolute_difference_as_percent_of_the_mean_size": 0.0, "mean_absolute_difference_in_changes_between_members_as_percent_of_their_mean_size": 17.0}, "PBEsol against r²SCAN": {"on_each_member's_sign": {"agree": 2, "disagree": 0}, "on_each_pair's_order": {"agree": 1, "disagree": 0}, "mean_difference": -0.09, "mean_absolute_difference_as_percent_of_the_mean_size": 0.0, "mean_absolute_difference_in_changes_between_members_as_percent_of_their_mean_size": 13.6}}}, {"quantity": "shift from free SiMe3(OMe)'s C bonded to 3 H and Si, in eV", "methods_and_checks": ["Plane-wave PAW DFT in VASP 6.6.1, as the difference of total energies with and without a core hole, corrected on a surface for the hole's periodic images. Each functional takes the same structure, which r²SCAN+rVV10 in our DFT code relaxed, mostly from a learned potential's proposal. Each element's binding energies are tied to one measured line, so the functionals' agreement on their size shows little, and it's their changes between members that test them. The runs have a frozen core, and on our test molecules r²SCAN's 2p shifts of Al, Si, P and S were on average 6 to 7% larger than all-electron PySCF's, by up to 0.6 eV, and some metals' were off by as large a share or more. A small shift whose initial- and final-state parts nearly cancel can be off by a larger one. A member with unlike atoms of an element gives the sort that its note names. Unless the quantity names an element, that atom can be of another element from one member to the next, as the one that binds comes first. Outside metals each face has its own zero, its vacuum level, so a change of binding energy between faces includes that of their potentials, and spectra wouldn't show it as it stands. Members can differ in their site and coverage, and their own records have the known errors."], "members": [{"member": "bare Ru(0001)", "note": "1s of C in SiMe3(OMe), bonded to 3 H and Si; counted from free SiMe3(OMe)'s C bonded to 3 H and Si; its own record has a doubt; its sort is unchecked against measurements. With a hole in every cell the work function is under 2 eV, so the species probably draws too many electrons.", "r²SCAN": 0.4, "RPBE": 0.18, "PBEsol": 0.32}, {"member": "Ru(0001), with a quarter layer of O in hcp hollows (2×2)", "note": "1s of C in SiMe3(OMe) (which has no bond to the surface), bonded to 3 H and Si; the mean of 2 at -0.08 and 1 at -0.80 in r²SCAN; counted from free SiMe3(OMe)'s C bonded to 3 H and Si; its own record has a doubt; its sort is unchecked against measurements. With a hole in every cell the work function is under 2 eV, so the species probably draws too many electrons.", "r²SCAN": -0.32, "RPBE": -0.39, "PBEsol": -0.32}], "agreement": {"margin": 0.1, "all methods": {"on_each_member's_sign": {"agree": 2, "disagree": 0}, "on_each_pair's_order": {"agree": 1, "disagree": 0}}, "RPBE against r²SCAN": {"on_each_member's_sign": {"agree": 2, "disagree": 0}, "on_each_pair's_order": {"agree": 1, "disagree": 0}, "mean_difference": -0.145, "mean_absolute_difference_as_percent_of_the_mean_size": 40.3, "mean_absolute_difference_in_changes_between_members_as_percent_of_their_mean_size": 20.8}, "PBEsol against r²SCAN": {"on_each_member's_sign": {"agree": 2, "disagree": 0}, "on_each_pair's_order": {"agree": 1, "disagree": 0}, "mean_difference": -0.04, "mean_absolute_difference_as_percent_of_the_mean_size": 11.1, "mean_absolute_difference_in_changes_between_members_as_percent_of_their_mean_size": 11.1}}}, {"quantity": "shift from free SiMe3(OMe)'s C bonded to 3 H and O, in eV", "methods_and_checks": ["Plane-wave PAW DFT in VASP 6.6.1, as the difference of total energies with and without a core hole, corrected on a surface for the hole's periodic images. Each functional takes the same structure, which r²SCAN+rVV10 in our DFT code relaxed, mostly from a learned potential's proposal. Each element's binding energies are tied to one measured line, so the functionals' agreement on their size shows little, and it's their changes between members that test them. The runs have a frozen core, and on our test molecules r²SCAN's 2p shifts of Al, Si, P and S were on average 6 to 7% larger than all-electron PySCF's, by up to 0.6 eV, and some metals' were off by as large a share or more. A small shift whose initial- and final-state parts nearly cancel can be off by a larger one. A member with unlike atoms of an element gives the sort that its note names. Unless the quantity names an element, that atom can be of another element from one member to the next, as the one that binds comes first. Outside metals each face has its own zero, its vacuum level, so a change of binding energy between faces includes that of their potentials, and spectra wouldn't show it as it stands. Members can differ in their site and coverage, and their own records have the known errors."], "members": [{"member": "bare Ru(0001)", "note": "1s of C in SiMe3(OMe), bonded to 3 H and O; counted from free SiMe3(OMe)'s C bonded to 3 H and O; its sort is unchecked against measurements", "r²SCAN": -0.94, "RPBE": -1.1, "PBEsol": -0.96}, {"member": "Ru(0001), with a quarter layer of O in hcp hollows (2×2)", "note": "1s of C in SiMe3(OMe) (which has no bond to the surface), bonded to 3 H and O; counted from free SiMe3(OMe)'s C bonded to 3 H and O; its sort is unchecked against measurements", "r²SCAN": -0.79, "RPBE": -0.92, "PBEsol": -0.82}], "agreement": {"margin": 0.1, "all methods": {"on_each_member's_sign": {"agree": 2, "disagree": 0}, "on_each_pair's_order": {"agree": 1, "disagree": 0}}, "RPBE against r²SCAN": {"on_each_member's_sign": {"agree": 2, "disagree": 0}, "on_each_pair's_order": {"agree": 1, "disagree": 0}, "mean_difference": -0.145, "mean_absolute_difference_as_percent_of_the_mean_size": 16.8, "mean_absolute_difference_in_changes_between_members_as_percent_of_their_mean_size": 20.0}, "PBEsol against r²SCAN": {"on_each_member's_sign": {"agree": 2, "disagree": 0}, "on_each_pair's_order": {"agree": 1, "disagree": 0}, "mean_difference": -0.025, "mean_absolute_difference_as_percent_of_the_mean_size": 2.9, "mean_absolute_difference_in_changes_between_members_as_percent_of_their_mean_size": 6.7}}}]}